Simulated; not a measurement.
{"formula": "Hf3TiAs4", "space_group": "P3m1", "property": "relaxed structure and formation energy", "method": {"name": "r²SCAN", "program": "dft", "known_error": "On compounds other than oxides and halides in our tests, it missed measured formation enthalpies by 0.06 eV per atom and volumes by 1.6% on average. Its competing phases and elements may have used any of our builds. Put on one zero, their energies agreed within 0.13 meV per atom in nine of ten, but about one magnetic run in fifty ended in another state."}, "notes": ["A learned potential took the relaxation's first steps, and DFT finished it. No distortion of lower symmetry was looked for, except any that an order of spins or orbitals brings, so the crystal may be unstable against one.", "The values with spin–orbit coupling rest on a further run, with no atom moved. All the others leave it out.", "The hull is built from a list of measured and predicted phases of these elements, in the same method. Most of those were relaxed by a learned potential and then loosely by DFT, which in a few left the potential's cell as it was.", "In our tests the cohesive energies of 22 transition metals missed by 0.4 eV per atom on average, and a compound carries its elements' errors in proportion.", "The states at the Fermi level are averaged over about 0.1 eV.", "A label such as Hf1 counts that element's sites, in the structure's order.", "The formation energy is relative to hcp Hf, ω-Ti (lower in r²SCAN than its usual form) and black As (not its usual form).", "Our list of phases has no other structure of this formula, so none was compared."], "values": {"formation_energy_eV_per_atom": -1.128, "energy_above_hull_meV_per_atom": 1, "cohesive_energy_eV_per_atom": 5.53, "band_gap_eV": 0.0, "states_at_fermi_level_per_eV_per_atom": 0.34, "unenhanced_sommerfeld_coefficient_mJ_per_K2_per_mol_of_atoms": 0.81, "density_g_per_cm3": 9.56, "volume_Å3_per_atom": 19.17, "magnetic_order": "none", "formation_energy_with_spin_orbit_eV_per_atom": -1.127, "band_gap_with_spin_orbit_eV": 0.0, "states_at_fermi_level_with_spin_orbit_per_eV_per_atom": 0.33, "dimensions_of_bonding": 3, "is_polar": true, "nearest_neighbours_Å": {"Ti–As": 2.54, "Hf–As": 2.65}, "neighbours": {"Hf1": "6 As (3 at 2.65 and 3 at 2.75 Å), 7 Hf (1 at 3.39 and 6 at 3.76 Å) and 3 Ti at 3.58 Å [HfAs₆ octahedron]", "Hf2": "6 As (3 at 2.65 and 3 at 2.75 Å) and 10 Hf (1 at 3.39, 3 at 3.73 and 6 at 3.76 Å) [HfAs₆ octahedron]", "Hf3": "6 As (3 at 2.65 and 3 at 2.74 Å), 1 Ti at 3.26 Å and 9 Hf (3 at 3.73 and 6 at 3.76 Å) [HfAs₆ octahedron]", "Ti": "6 As (3 at 2.54 and 3 at 2.69 Å) and 4 Hf (1 at 3.26 and 3 at 3.58 Å) [TiAs₆ octahedron, angles 88 to 95°]", "As1": "3 Ti at 2.69 Å and 3 Hf at 2.74 Å", "As2": "6 Hf at 2.75 Å", "As3": "6 Hf at 2.65 Å", "As4": "3 Ti at 2.54 Å and 3 Hf at 2.65 Å"}, "shortest_distances_of_other_pairs_Å": {"Ti–Ti": 3.76}, "lowest_mixture_of_other_formulas": [{"formula": "HfAs", "space_group": "P6_3/mmc", "share_of_atoms": 0.5, "formation_energy_eV_per_atom": -1.151, "structure_is_from": "the Materials Project"}, {"formula": "HfTiAs2", "space_group": "P6_3mc", "share_of_atoms": 0.5, "formation_energy_eV_per_atom": -1.106, "structure_is_from": "OQMD"}], "energy_above_that_mixture_meV_per_atom": 1}, "structure": {"cell": {"a": 3.76, "c": 12.523}, "sites": [["Hf", "1a", 0, 0, 0], ["Hf", "1a", 0, 0, 0.2704], ["Hf", "1b", "1/3", "2/3", 0.5125], ["Ti", "1b", "1/3", "2/3", 0.773], ["As", "1a", 0, 0, 0.6465], ["As", "1b", "1/3", "2/3", 0.1354], ["As", "1c", "2/3", "1/3", 0.3912], ["As", "1c", "2/3", "1/3", 0.879]], "relaxed_in": "r²SCAN", "before_relaxation": {"source": "a calculated one from the Open Quantum Materials Database", "space_group": "P3m1", "cell": {"a": 3.763, "c": 12.591}, "sites": [["Hf", "1a", 0, 0, 0], ["Hf", "1a", 0, 0, 0.2711], ["Hf", "1b", "1/3", "2/3", 0.5132], ["Ti", "1b", "1/3", "2/3", 0.7737], ["As", "1a", 0, 0, 0.648], ["As", "1b", "1/3", "2/3", 0.1358], ["As", "1c", "2/3", "1/3", 0.3922], ["As", "1c", "2/3", "1/3", 0.8785]]}}, "notes_on_the_results": {"notes": ["Through its 6 As, Hf1 shares a face with 1 Hf, edges with 6 Hf and 3 Ti, and corners with 6 Hf (Hf–As–Hf 134°) and 3 Ti. Through its 6 As, Hf2 shares a face with 1 Hf, edges with 9 Hf, and corners with 9 Hf (Hf–As–Hf 134 to 180°). Through its 6 As, Hf3 shares a face with 1 Ti, edges with 9 Hf, and corners with 3 Hf (Hf–As–Hf 180°) and 6 Ti. Through its 6 As, Ti shares a face with 1 Hf, edges with 3 Hf and 6 Ti, and corners with 9 Hf.", "The relaxed crystal is itself among the listed phases, one from OQMD.", "No lower state came from starting with parallel or opposed spins."]}, "run_times": {"relaxation_and_ground_state": ["The learned potential PET-MAD, first guess at the structure, which DFT may not use (8 atoms): 10 s on 4 vCPUs (AMD EPYC).", "r²SCAN single point, 8 runs (8 atoms): from 10 s (225 k-points, light settings) to 18 s (225 k-points, spin-polarised, light settings) on 4 vCPUs (AMD EPYC), summing to 1.9 min.", "r²SCAN single point, 3 runs (16 atoms, spin-polarised, light settings): from 18 s (144 k-points) to 39 s (150 k-points) on 16 vCPUs (AMD EPYC), summing to 87 s.", "r²SCAN relaxation (8 atoms, 300 k-points, 4 steps): 13 s on 16 vCPUs (AMD EPYC).", "r²SCAN single point with band energies (8 atoms, 432 k-points, bands at 184 k-points): 21 s on 16 vCPUs (AMD EPYC).", "r²SCAN single point with density of states (8 atoms, 144 k-points, 1,152-point k-mesh for the density of states): 19 s on 4 vCPUs (AMD EPYC).", "r²SCAN+SOC single point with density of states (8 atoms, 144 k-points, 1,152-point k-mesh for the density of states): 28 s on 16 vCPUs (AMD EPYC).", "Together these used 49 vCPU-minutes."]}}